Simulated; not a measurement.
{"reaction": "P(CF3)Cl2 → PCl2 + CF3", "what": "Loss of CF3 from dichloro(trifluoromethyl)phosphine as a radical, in the gas", "ligands": {"CF3": "trifluoromethyl"}, "about": "Each species is calculated as one uncharged molecule in vacuum, in its lowest form found, whatever its form in a real solid, liquid or vapour. Molecules are chosen to fill series, and some have never been made.", "series": ["Loss of CF3 from M(CF3)Cl2 as a radical, in the gas", "Loss of X from PCl2X as a radical, in the gas", "Loss of CF3 from P(CF3)Z2 as a radical, in the gas"], "method": {"program": "The DFT code, in Gaussian basis sets, with all electrons and scalar relativity (X2C).", "structures": "Shapes, conformers and spins were searched with the learned potential OrbMol-v2. The lowest few of each spin were then relaxed in PBE0-D3(BJ), which also gave the harmonic vibrations. That used x2c-TZVPPall on C and H, and the energies' basis on other atoms.", "energies": "Single points on those structures, each with a search for lower electronic states, in x2c-TZVPPall (quadruple zeta from K on) with added diffuse functions, and with no counterpoise correction. Open shells are unrestricted, and so is a singlet where that lowers it. Each species has the spin that is lowest in ωB97M-V, which is the main method. ωB97M(2) is a double hybrid.", "CCSD(T)": "On restricted Hartree–Fock orbitals, in x2c-TZVPPall, plus MP2's change on going to x2c-QZVPPall with added diffuse functions. Hf to Hg instead have cc-pwCVTZ-PP and cc-pwCVQZ-PP, with core potentials. The valence is correlated, with any shells just under it, and the rest is frozen. It isn't extrapolated to a complete basis.", "thermal_terms": "An ideal gas at 1 bar, of rigid rotors with PBE0-D3(BJ)'s unscaled harmonic vibrations. The entropy of modes under about 100 cm⁻¹ is damped by Grimme's formula. Only one conformer counts, so entropies and free energies of floppy molecules are rough. All the methods share these terms, and the spin–orbit shift.", "charges_and_bond_orders": "Intrinsic charges and spin populations come from the DFT code's own form of intrinsic atomic orbitals, and bond orders are Wiberg–Mayer indices in similar orbitals.", "spin_orbit_coupling": "Only degenerate radicals' first-order lowering is counted, from their PBE0 orbitals, or for a free atom from the DFT code's built-in PBE atom."}, "check_against_measurements": "On 36 measured main-group bond enthalpies (nearly all to H, halogens or alkyls, and none of them to Ga or In), ωB97M-V is off by a mean of 10 kJ/mol (3.1%), and passes the marks that were set beforehand. Its changes between like molecules are 18% off, and 40 of the 40 clear ones have the right sign. The other methods' mean errors are PBE0-D3(BJ) 4.7% on 39, r²SCAN-D4 5.4% on 39, ωB97M(2) 3.3%, CCSD(T) 3.3% on 38. Cases that the two ωB97M functionals were probably fitted to don't count for those.", "check_of_the_search": "Of 139 random reactions that were searched again, with 2.5 times the effort and other random starts, 0 of 263 species and 2 of 32 saddles came out over 4 kJ/mol lower. The largest fall in a barrier was 41 kJ/mol (13%). The reaction enthalpies moved by a mean of 0.1 kJ/mol (0.04%). That leaves out 1 whose repeat hadn't ended.", "products_less_reactants": {"enthalpy_at_298_K_kJ_per_mol": {"ωB97M-V": 274.5, "PBE0-D3(BJ)": 248.2, "r²SCAN-D4": 241.6, "ωB97M(2)": 272.1, "CCSD(T)": 266.2}, "agreement": "The 5 values agree on its sign. They span 33 kJ/mol, or 12% of ωB97M-V's.", "its_parts_kJ_per_mol": {"ωB97M-V electronic energy": 281.2, "spin–orbit shift": 0.0, "PBE0-D3(BJ) zero-point energy": -8.2, "heating to 298 K": 1.5}, "PBE0-D3(BJ)_entropy_at_298_K_J_per_mol_K": 183, "ωB97M-V_Gibbs_energy_at_1_bar_kJ_per_mol": {"298 K": 220, "500 K": 182, "700 K": 146}, "D3(BJ)_dispersion's_part_of_PBE0's_value_kJ_per_mol": 8.8}, "the_broken_bond_in_PBE0-D3(BJ)": {"ligand": "CF3", "distances_Å": {"P–C": 1.909}, "bond_order": 0.84, "relaxed_force_constant_N_per_m": 240, "ligand's_intrinsic_charge_e": -0.17, "ligand's_Bader_charge_e": -0.49, "electronic_energy_to_part_the_unrelaxed_fragments_kJ_per_mol": 264, "their_relaxation_afterwards_kJ_per_mol": {"the rest": 0, "the ligand": -10}}, "ceilings_on_the_rate": {"method": "A rough ceiling, as no path was searched: the equilibrium constant, times the rate at which the two products would rejoin if every collision of hard spheres 5 Å across did so, and at most kT/h. A barrier to rejoining, a change of spin or the need to line up makes the real rate lower, perhaps by powers of ten. It's the forward rate alone, in the high-pressure limit, so a small molecule at a reactor's pressure can be far slower, and a surface far faster. The rates aren't checked against measurements, and an error of 10 kJ/mol changes one 8-fold at 300 °C. The methods share their entropies, whose error can be tenfold too, and isn't in the spread.", "200 °C": {"log10_of_the_rate_per_s": {"ωB97M-V": -10.9, "PBE0-D3(BJ)": -8.0, "r²SCAN-D4": -7.3, "ωB97M(2)": -10.6, "CCSD(T)": -10.0}, "spread_across_methods_in_powers_of_ten": 3.6, "in_ωB97M-V": {"set_by": "the products' parting", "ΔH_kJ_per_mol": 272, "log10_of_the_prefactor_of_exp(−ΔH/RT)_per_s": 19.2}}, "300 °C": {"log10_of_the_rate_per_s": {"ωB97M-V": -5.7, "PBE0-D3(BJ)": -3.3, "r²SCAN-D4": -2.7, "ωB97M(2)": -5.4, "CCSD(T)": -4.9}, "spread_across_methods_in_powers_of_ten": 3.0, "in_ωB97M-V": {"set_by": "the products' parting", "ΔH_kJ_per_mol": 271, "log10_of_the_prefactor_of_exp(−ΔH/RT)_per_s": 19.0}}, "400 °C": {"log10_of_the_rate_per_s": {"ωB97M-V": -2.0, "PBE0-D3(BJ)": 0.0, "r²SCAN-D4": 0.6, "ωB97M(2)": -1.8, "CCSD(T)": -1.4}, "spread_across_methods_in_powers_of_ten": 2.6, "in_ωB97M-V": {"set_by": "the products' parting", "ΔH_kJ_per_mol": 269, "log10_of_the_prefactor_of_exp(−ΔH/RT)_per_s": 18.9}}}, "species": [{"species": "P(CF3)Cl2", "name": "dichloro(trifluoromethyl)phosphine", "formula": "CCl2F3P", "spin": "singlet", "starts_relaxed": {"by the learned potential": 24, "by DFT, until clearly higher": 4}, "in_PBE0-D3(BJ)": {"bonds_to_the_centre": [{"ligand": "CF3", "count": 1, "distances_Å": {"P–C": 1.909}, "bond_order": 0.84, "relaxed_force_constant_N_per_m": 240, "ligand's_intrinsic_charge_e": -0.17}, {"ligand": "Cl", "count": 2, "distances_Å": {"P–Cl": 2.037}, "bond_order": 0.94, "relaxed_force_constant_N_per_m": 269, "ligand's_intrinsic_charge_e": -0.23}], "angles_degrees": {"C–P–Cl": [97], "Cl–P–Cl": [103]}, "centre's_charge_e": {"intrinsic": 0.62, "Bader": 1.6}, "dipole_moment_D": 0.89, "highest_filled_level_eV": -8.29, "orbital_gap_eV": 6.58, "zero_point_energy_kJ_per_mol": 48.0, "entropy_at_298_K_J_per_mol_K": 369, "strongest_harmonic_infrared_bands_[cm⁻¹,km/mol]": [[527, 98], [553, 71], [1162, 282], [1175, 200], [1215, 170]], "atoms_Å": "P 0.000 0.000 0.000; F -1.913 -0.268 1.816; C -0.869 0.542 1.612; F -0.115 0.531 2.702; F -1.336 1.782 1.437; Cl 1.594 1.260 0.154; Cl 0.745 -1.758 0.711"}}, {"species": "PCl2", "name": "phosphorus dichloride", "formula": "Cl2P", "spin": "doublet", "⟨S²⟩_in_ωB97M-V": 0.753, "starts_relaxed": {"by the learned potential": 8, "by DFT, until clearly higher": 3}, "in_PBE0-D3(BJ)": {"bonds_to_the_centre": [{"ligand": "Cl", "count": 2, "distances_Å": {"P–Cl": 2.034}, "bond_order": 1.05, "relaxed_force_constant_N_per_m": 269, "ligand's_intrinsic_charge_e": -0.21}], "angles_degrees": {"Cl–P–Cl": [102]}, "centre's_charge_e": {"intrinsic": 0.42, "Bader": 1.13}, "centre's_intrinsic_spin_population": 0.84, "dipole_moment_D": 0.57, "highest_filled_level_eV": -6.64, "orbital_gap_eV": 3.46, "zero_point_energy_kJ_per_mol": 7.6, "entropy_at_298_K_J_per_mol_K": 287, "strongest_harmonic_infrared_bands_[cm⁻¹,km/mol]": [[207, 1], [524, 145], [534, 38]], "atoms_Å": "P 0.000 0.000 0.000; Cl -0.631 -0.293 1.912; Cl 1.690 -1.129 -0.078"}}, {"species": "CF3", "name": "trifluoromethyl radical", "formula": "CF3", "smiles": "F[C](F)F", "spin": "doublet", "⟨S²⟩_in_ωB97M-V": 0.752}], "run_times": ["search over shapes, conformers and spins, with the learned potential OrbMol-v2, 3 runs (3 to 7 atoms): 11 to 42 s each on 4 vCPUs (AMD EPYC).", "PBE0-D3(BJ) relaxations and vibrations, in the DFT code, 3 runs (3 to 7 atoms): 25 to 363 s each on 4 vCPUs (AMD EPYC).", "single points in four functionals, with PBE0's charges and bond orders, in the DFT code, 3 runs (3 to 7 atoms): 10 to 70 s each on 4 vCPUs (AMD EPYC).", "CCSD(T) in a triple-zeta basis, and MP2 in a quadruple-zeta one, in the DFT code (7 atoms): 98 s on 8 vCPUs (AMD EPYC).", "CCSD(T) in a triple-zeta basis, and MP2 in a quadruple-zeta one, in the DFT code, 2 runs (3 to 4 atoms): 9 to 17 s each on 4 vCPUs (AMD EPYC).", "PBE0-D3(BJ) single points of the two unrelaxed fragments, in the DFT code (3 atoms): 6 s on 4 vCPUs (AMD EPYC)."]}